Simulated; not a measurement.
{"formula": "YScRu", "space_group": "P-62m", "property": "orbital make-up of the electronic states", "method": {"name": "r²SCAN, with Löwdin's projections of the states", "program": "our DFT code", "known_error": "In our tests on 61 crystals, our DFT code and VASP agreed within 0.05 eV on a centre and 1 point on a share nine times in ten, but another choice of orbitals often changes a share by 10 to 60% of itself, and typically moves a centre by 0.1 eV, or by 0.3 for an early metal's d and 0.7 for a metal's p."}, "notes": ["Our DFT code projects the states on free atoms' orbitals, made orthogonal by Löwdin's method, and our own script averages over energy, so counts and shares are approximate.", "A shell's centre is the mean energy of the middle 80% of its filled states, over all its element's atoms, and its marks are the means around their 10% and 90% points. Its count includes its share of the bonds, so a formally empty shell has one too.", "Energies are from the Fermi level, and states are counted down to −12 eV, or −17 for Y 4d and Sc 3d. A shell may have gaps between its marks, so its centre is a mean and needn't be a level. Weight in a distant band can pull a mark far out, and the centre too.", "Densities of states are of both spins, and are converged to about 5%, except beside narrow peaks and in dips. Those at the Fermi level are averaged over about 0.1 eV, so beside a steep edge they take in its tail.", "The rest of the states lies in shells that aren't named, such as most elements' outer s, or in no orbital, as between the atoms. Most metals' empty p shells aren't projected on, so their neighbours' counts and shares take in part of that weight.", "The d shells of Y and Sc are wide enough to take in part of the neighbours' states, so their weight in the filled states and at the Fermi level can be too high."], "structure": {"cell": {"a": 7.342, "c": 4.139}, "sites": [["Y", "3f", 0.4167, 0, 0], ["Sc", "3g", 0.7503, 0, 0.5], ["Ru", "1a", 0, 0, 0], ["Ru", "2d", "1/3", "2/3", 0.5]], "relaxed_in": "r²SCAN", "starting_structure": "a calculated one from the Alexandria database"}, "values": {"filled_shells": {"Y 4d": {"electrons_per_atom": 2.0, "centre_eV": -2.03, "lower_mark_eV": -3.1, "upper_mark_eV": -0.6}, "Sc 3d": {"electrons_per_atom": 1.7, "centre_eV": -1.89, "lower_mark_eV": -3.0, "upper_mark_eV": -0.4}, "Ru 4d": {"electrons_per_atom": 7.6, "centre_eV": -1.97, "lower_mark_eV": -2.9, "upper_mark_eV": -1.1}}, "states_at_the_fermi_level_per_eV_per_atom": 0.24, "mean_states_per_eV_per_atom_in_ranges_from_the_fermi_level": {"−1.5 to 0 eV": 0.7, "−0.3 to 0 eV": 0.38, "0 to 0.3 eV": 0.54, "0 to 1.5 eV": 1.18}, "shares_at_the_fermi_level_percent": {"Sc 3d": 35, "Y 4d": 24, "Ru 4d": 16, "the rest": 25}, "states_at_the_fermi_level_per_eV_per_atom_of_its_element": {"Y 4d": 0.17, "Sc 3d": 0.26, "Ru 4d": 0.12}}, "ground_state": {"method": "r²SCAN", "program": "our DFT code", "energy_above_hull_meV_per_atom": 44, "magnetic_order": "none"}, "notes_on_the_results": {"notes": ["Within 1.5 eV of the Fermi level the density of states, per eV and atom and averaged over about 0.1 eV, is highest (2.28) at the lower end of that range. Within 1.5 eV of the Fermi level it is lowest (0.24) at the Fermi level."]}, "run_times": {"this_property": ["Our DFT code, r²SCAN single point with density of states (9 atoms, 324 k-points, 1,936-point k-mesh for the density of states): 27 s on 16 vCPUs (AMD EPYC)."]}}